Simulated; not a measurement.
{"formula": "Cd3BeTe4", "space_group": "I-42m", "property": "point defect", "of": {"defect": "interstitial H"}, "method": {"name": "HSE06 supercell at one k-point, with the atoms held where r²SCAN+rVV10 left them after a search in PBEsol, and corrected for its size", "program": "VASP 6.6.1, with our DFT code for the band gap and the permittivities, and pydefect 0.10.1 for the correction", "known_error": "Hydrogen's levels were 0.09 eV from measured ones on average in eight semiconductors."}, "notes": ["Charges from +1 to −1 were calculated, in a supercell of 48 atoms whose images lie 11.8 Å apart. There, at one mean-value k-point, away from Γ, VASP relaxed ten defect structures with PBEsol, and then, with r²SCAN+rVV10, the best at each charge that the defect held. A relaxation stops, often at its first step in the second functional, once it is predicted to gain under 4 meV more in the first or 8 meV in the second, and that gain is counted. One that runs out of steps may have up to 50 meV left. The size correction (after Kumagai and Oba) uses a static permittivity of 10.1 to 10.4 by axis.", "Only its likeliest places were calculated, so a lower one may have been missed. Only the nearest neighbours are listed, so longer bonds may be left out.", "The remaining notes are on the crystal's structure and ground state.", "The gap in r²SCAN+rVV10 is typically 20 to 30% too narrow, by our tests.", "With spin–orbit coupling a gap in r²SCAN+rVV10 is usually too narrow, so it needn't be nearer the real one than the gap without."], "structure": {"cell": {"a": 6.305, "c": 12.496}, "sites": [["Cd", "2a", 0, 0, 0], ["Cd", "4d", 0, 0.5, 0.25], ["Be", "2b", 0, 0, 0.5], ["Te", "8i", 0.2248, 0.2248, 0.3857]], "relaxed_in": "r²SCAN+rVV10", "starting_structure": "a calculated one from the Alexandria database"}, "values": {"host_band_gap_eV": 2.07, "stable_charges": [1, -1], "transition_levels": [{"charges": "+1/-1", "above_valence_band_eV": 0.96, "below_conduction_band_eV": 1.1}]}, "ground_state": {"method": "r²SCAN+rVV10", "program": "our DFT code", "energy_above_hull_meV_per_atom": 15, "magnetic_order": "none"}, "notes_on_the_results": {"notes": ["VASP then ran HSE06 on three of the defect's structures and on the perfect cell, with the atoms held. Those are the states that were stable in r²SCAN or might become so, and the hybrid hasn't tested any other charge. The valence-band top is the perfect cell's highest level, moved by r²SCAN's step from its k-point to the true top, and the gap of 2.1 eV is HSE06's by our DFT code. These values leave out spin–orbit coupling, which narrows the ground state's gap by 0.27 eV.", "As the Fermi level rises through the gap, the defect's charge goes from +1 to −1. (+1/−1) lies 0.96 eV above the valence-band top and 1.10 eV below the conduction-band bottom. It takes more than one electron at once (negative U), and there the charge 0 lies 0.44 eV higher.", "Counting from the valence-band top, the study from r²SCAN+rVV10's energies, in the same gap, has (+1/−1) at 0.84 eV.", "At a charge of +1, it has 1 Te at 1.70 Å and 1 Be at 1.91 Å. At a charge of −1, it has 1 Be at 1.41 Å, and one Be atom has moved 1.4 Å towards it."]}, "run_times": {"this_property": ["Our DFT code, r²SCAN single point, 2 runs (8 atoms): 8 s (36 k-points) and 11 s (147 k-points) on 4 vCPUs (AMD EPYC).", "Our DFT code, r²SCAN single point with band energies, 2 runs (8 atoms, 36 k-points): 7 s (bands at 3 k-points) and 16 s (bands at 39 k-points) on 4 vCPUs (AMD EPYC).", "Our DFT code, HSE06 single point with band energies (8 atoms, 75 k-points, bands at 2 k-points): 69 s on 16 vCPUs (AMD EPYC).", "Our DFT code, r²SCAN single point with band energies (8 atoms, 75 k-points, bands at 4 k-points): 9 s on 4 vCPUs (AMD EPYC).", "Our DFT code, r²SCAN DFPT Γ-point phonons, permittivity and Born charges with their ground state (8 atoms, 75 k-points, 6×6×6 k-mesh for the density and further k-points of its own for the field's response): 51 s on 16 vCPUs (AMD EPYC).", "pydefect, finite-size charge corrections, 12 runs: 2 to 3 s each on 4 vCPUs (AMD EPYC), summing to 27 s.", "Its runs, timed or not, include those on the perfect crystal, and the semilocal search for the defect's structures."]}}